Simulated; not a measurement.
{"formula": "PbNi2F6", "space_group": "P-31m", "property": "orbital make-up of the electronic states", "method": {"name": "r²SCAN+U (U = 2.4 eV on Ni), with Löwdin's projections of the states", "program": "our DFT code", "known_error": "In our tests on eleven compounds of Cr to Ni, VASP's U, which acts on other orbitals than our DFT code's, gave the d states 1 to 9 points more of the valence edge, in one made the lowest empty state another band's, and moved the d states' centre up by up to 0.4 eV and the anion's p down by up to 0.6 in the five where those were compared, while another choice of orbitals often changes a share by 10 to 60% of itself."}, "notes": ["Our DFT code projects the states on free atoms' orbitals, made orthogonal by Löwdin's method, and our own script averages over energy, so counts and shares are approximate.", "A shell's centre is the mean energy of the middle 80% of its filled states, over all its element's atoms, and its marks are the means around their 10% and 90% points. Its count includes its share of the bonds, so a formally empty shell has one too.", "What a shell has below the lowest energy that is counted, as in the 2s bands of N, O and F, is left out, so its count can be short.", "Energies are from the valence-band top, and states are counted down to −12 eV, or −17 for Pb 6s. A shell may have gaps between its marks, so its centre is a mean and needn't be a level. Weight in a distant band can pull a mark far out, and the centre too.", "The U lowers the filled states of the shell that it acts on and raises the empty ones, so these figures depend on its size.", "The shares of the highest filled and the lowest empty state are means over any states that are degenerate with them. Those within 0.3 eV can differ, since a flatter band nearby can outweigh that state.", "The rest of the states lies in shells that aren't named, such as most elements' outer s, or in no orbital, as between the atoms. Most metals' empty p shells aren't projected on, so their neighbours' counts and shares take in part of that weight.", "These states are calculated without spin–orbit coupling, which would split Pb 6p.", "The remaining notes are on the crystal's structure and ground state.", "In our tests on five chlorides and bromides, the gap in r²SCAN with a U was up to 1.5 eV too narrow. We have tested no fluoride, whose gap may be several eV too narrow.", "With spin–orbit coupling a gap in r²SCAN+U is usually too narrow, so it needn't be nearer the real one than the gap without.", "r²SCAN+U can choose the wrong magnetic order, or give one to a crystal that really has none."], "caution": "The crystal's structure or ground state is in some doubt; see the notes after the results.", "values": {"filled_shells": {"Pb 6s": {"electrons_per_atom": 1.9, "centre_eV": -4.65, "lower_mark_eV": -7.0, "upper_mark_eV": -0.4}, "Pb 6p": {"electrons_per_atom": 0.6, "centre_eV": -3.93, "lower_mark_eV": -5.4, "upper_mark_eV": -1.3}, "Ni 3d": {"electrons_per_atom": 8.1, "centre_eV": -2.02, "lower_mark_eV": -5.1, "upper_mark_eV": -0.7}, "F 2p": {"electrons_per_atom": 5.7, "centre_eV": -3.43, "lower_mark_eV": -5.2, "upper_mark_eV": -1.3}}, "shares_within_0.3_eV_of_the_valence_band_top_percent": {"F 2p": 46, "Ni 3d": 37, "Pb 6s": 17, "the rest": 1}, "shares_within_0.3_eV_of_the_conduction_band_bottom_percent": {"Ni 3d": 81, "Pb 6p": 9, "F 2p": 6, "the rest": 3}, "shares_of_the_highest_filled_state_percent": {"F 2p": 48, "Ni 3d": 33, "Pb 6s": 19, "the rest": 1}, "shares_of_the_lowest_empty_state_percent": {"Ni 3d": 70, "Pb 6p": 20, "F 2p": 4, "the rest": 6}}, "structure": {"cell": {"a": 5.276, "c": 5.284}, "sites": [["Pb", "1a", 0, 0, 0], ["Ni", "2d", "1/3", "2/3", 0.5], ["F", "6k", 0.3665, 0, 0.2907]], "relaxed_in": "r²SCAN+U (U = 2.4 eV on Ni)", "starting_structure": "a calculated one from the Alexandria database"}, "ground_state": {"method": "r²SCAN+U", "program": "our DFT code", "energy_above_hull_meV_per_atom": 16, "magnetic_order": "antiferromagnetic", "kind_of_order_is_decided_in_this_method": false}, "notes_on_the_results": {"notes": ["The remaining notes are on the crystal's structure and ground state.", "The magnetic order is undecided, since the lowest states are too close to rank with confidence.", "The gap depends on the order: in r²SCAN+U and on the same k-points, another state, with a net moment of 4.0 μB per formula unit, has a gap that is 0.18 eV narrower."]}, "run_times": {"this_property": ["Our DFT code, r²SCAN+U single point with density of states (18 atoms, 108 k-points, 864-point k-mesh for the density of states, spin-polarised): 15 s on 16 vCPUs (AMD EPYC)."]}}